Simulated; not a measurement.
{"formula": "CuGaSn", "space_group": "F-43m", "property": "band gap", "method": {"name": "HSE06, without phonons or spin–orbit coupling", "program": "dft", "known_error": "In our tests HSE06 closed several narrow gaps, of up to 0.3 eV, and an optical one of 0.75 eV. A zero can also be false where the real crystal has a lower symmetry."}, "notes": ["The remaining notes are on the crystal's structure and ground state.", "r²SCAN puts grey tin, the reference for Sn, about 0.1 eV per atom too far below white tin, the metal (against the real difference in Mehl et al., arXiv:2010.07168). So a metal's formation energy can be about 0.1 eV too high for each Sn atom, as our fit to measured intermetallics also finds, with a wide scatter. That changes its energy above the hull only where elemental Sn is a competing phase."], "structure": {"cell": {"a": 6.096}, "sites": [["Cu", "4a", 0, 0, 0], ["Ga", "4c", 0.25, 0.25, 0.25], ["Sn", "4d", 0.75, 0.75, 0.75]], "relaxed_in": "r²SCAN", "starting_structure": "a calculated one from the Alexandria database"}, "values": {"band_gap_eV": 0.0, "band_gap_with_spin_orbit_eV": null}, "ground_state": {"method": "r²SCAN", "program": "dft", "energy_above_hull_meV_per_atom": 81, "band_gap_eV": 0.0, "band_gap_with_spin_orbit_eV": 0.0, "magnetic_order": "none"}, "notes_on_the_results": {"notes": ["HSE06 with spin–orbit coupling wasn't run, since so plain a metal would have no gap with it either."]}, "run_times": {"this_property": ["HSE06 single point with band energies (3 atoms, 7×7×7 k-mesh, bands at 5 k-points): 15 s on 16 vCPUs (AMD EPYC)."]}}